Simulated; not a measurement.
{"material": "amorphous SiO₂/largely crystalline HfO₂ with an oxide layer of Ti", "family": "dipole layers between amorphous silica and largely crystalline hafnia", "design": {"dopant": "Ti", "codopant": null, "share": 50}, "added_cations_1e14_per_cm2": {"Ti": 7.26}, "method": "Learned potentials made this structure. NEP89 quenched the two films, and PET-MAD relaxed them, and then, with every mass set to 25 u, melted the middle of the stack at 5000 K, held it at 3200 K for 4.5 ps, cooled it to 1400 K in 9 ps and then to 100 K, and relaxed it. r²SCAN at 500 eV (PAW, Γ point, dipole correction) then relaxed it for up to 12 steps, towards 0.12 eV/Å. Atoms tagged 0 stayed where the potentials put them, and those tagged 2 moved as one body. The undoped stacks' and crystalline oxides' values were calculated beforehand in the DFT code, with the same PAW files. A threshold shift is the vacuum step of a blank, which is the same stack with a layer of HfO₂, less this stack's.", "check_against_measurements": "This method missed its check: for six elements, differences between mean shifts were 0.32 V off, where 0.25 was allowed and predicting no change gives 0.44. That supports a large change's direction, and not its size. The other quantities are unchecked. Measured with Ti alone, in other stacks: about +0.25 V for 1 nm of its oxide (Maeng et al., Applied Physics Letters 96, 082905, 2010).", "limits": "There is no silicon channel, gate metal or fixed charge, and the layer was put at the interface by hand. The potentials have no explicit long-range electrostatics. PET-MAD's energies favour large dipoles more than r²SCAN's do, so it probably exaggerates differences between layers. The slab's free faces can set its gap. The melt's height is fixed by an assumed volume for each oxide, which the added thickness mostly repeats.", "note": "This is one small glass. Its step scatters from glass to glass by 0.6 to 1.2 V, depending on the layer, so only the mean of many is a prediction. A state's shares are as the DFT code divides it among the atoms, and another division would give other shares.", "zero_of_the_shifts": "The blank only adds HfO₂ to HfO₂, which should shift nothing, yet its vacuum step lies 0.26 ± 0.05 V from that of the stack with no layer, for an unknown cause. So the zero of these shifts is unsure by about that much, and those from the blank were mostly more negative than the measured ones. This layer's mean shift is negative from the blank and positive from the stack with no layer, so the calculation doesn't show which way it moves a threshold.", "threshold_shift_of_all_cells_V": {"mean": -0.029, "standard_error": 0.062, "cells": 127, "mean_from_the_stack_with_no_layer": 0.234}, "r2SCAN": {"vacuum_step_hafnia_less_silica_eV": -1.605, "slab_gap_eV": 3.428, "highest_filled_state_shares": {"O": 0.94, "Si": 0.0, "Hf": 0.03, "Ti": 0.03}, "lowest_empty_state_shares": {"O": 0.19, "Si": 0.0, "Hf": 0.02, "Ti": 0.79}, "threshold_shift_V": -0.253, "largest_force_left_eV_per_angstrom": 0.079, "dopants": {"Ti": {"effective_coordination_number": 4.01, "oxygen_bond_angstrom": 1.831, "share_of_its_oxygens_on_Si": 0.24, "share_of_its_oxygens_on_Hf": 0.48}}, "Si_O_Si_bridges": 45, "oxygens_on_one_Si": 6, "O_O_bonds": 0}, "structure_from_the_learned_potentials": {"cell_angstrom": [10.5, 10.5, 29.0], "elements": "O O Si O Si O O O O O Si Si O O O O O O O Si O O Si O O O O O Si O O O O Si O Si O Si O O Si O O O Si O O O Si O Si Si Si Si Si O O O O O O O O O Si Si Si Si O Si O Si Hf O O O Hf Hf O O O O O O Hf Hf O O O O O O O O O O O O O O O Hf Hf O O Hf Hf O O Hf Hf O O O Hf O O Hf Hf Hf O Hf O O O O O Hf O O Hf Hf O Hf O O O O Hf Hf O O Hf Hf Ti Ti O Ti O Ti O O O O Ti O Ti O O Ti O O Ti O O O O O", "tags": "000100110111100000111011001101010000010101100100101111111100111110000000112212212121222121111221222222112111122221221122112121122211211112121112111111111111111111111111", "positions_angstrom": [[3.497, 2.172, 6.274], [4.709, 10.22, 8.601], [0.591, 2.062, 8.636], [7.488, 2.59, 9.309], [2.102, 1.363, 6.284], [1.678, 7.81, 5.176], [0.831, 2.154, 10.224], [2.971, 3.569, 11.137], [9.574, 1.588, 8.292], [8.629, 0.51, 10.534], [6.909, 4.013, 9.745], [9.429, 5.176, 11.348], [5.593, 3.784, 10.646], [1.025, 2.388, 5.619], [9.637, 4.157, 6.367], [4.038, 8.484, 5.828], [7.383, 0.137, 8.243], [5.687, 0.768, 6.434], [4.606, 8.272, 10.75], [4.283, 4.496, 11.257], [10.269, 5.932, 10.187], [10.448, 8.305, 8.909], [4.578, 1.017, 9.555], [7.999, 4.736, 10.707], [1.365, 6.654, 7.557], [8.922, 6.267, 7.988], [8.264, 7.541, 10.377], [2.282, 7.75, 9.834], [2.509, 8.99, 5.934], [8.501, 9.14, 12.406], [2.26, 10.498, 5.409], [3.141, 1.11, 10.228], [4.19, 7.248, 8.205], [8.236, 1.189, 9.111], [9.948, 6.637, 5.641], [6.011, 10.142, 7.575], [7.526, 5.428, 5.947], [3.821, 7.256, 9.776], [5.747, 3.474, 6.349], [4.521, 1.407, 13.086], [4.978, 2.168, 6.888], [0.375, 5.522, 15.658], [10.158, 3.948, 12.053], [4.911, 2.234, 8.532], [9.001, 5.64, 6.496], [5.628, 9.59, 12.681], [5.216, 6.1, 6.309], [1.629, 1.094, 7.832], [2.217, 2.155, 11.052], [0.963, 3.523, 7.996], [4.312, 8.744, 12.274], [9.443, 7.057, 9.318], [5.75, 0.669, 12.338], [3.06, 0.669, 13.294], [8.108, 7.605, 12.039], [3.974, 5.781, 10.348], [4.645, 4.876, 12.785], [1.972, 1.604, 12.547], [6.573, 4.87, 8.402], [2.074, 9.091, 7.487], [7.247, 1.055, 12.743], [3.062, 9.755, 12.465], [9.706, 1.037, 12.954], [5.662, 0.9, 10.735], [8.562, 0.257, 12.141], [6.244, 4.941, 6.795], [4.938, 7.596, 6.837], [1.471, 7.997, 8.482], [6.199, 8.6, 7.109], [1.042, 6.544, 5.958], [1.518, 5.007, 5.674], [0.704, 3.779, 6.394], [9.747, 9.121, 19.711], [4.011, 8.517, 16.141], [6.318, 6.473, 22.009], [9.818, 3.95, 21.819], [6.435, 3.849, 19.682], [8.068, 5.357, 22.301], [8.064, 9.236, 23.755], [8.428, 2.582, 19.452], [6.318, 3.948, 21.817], [1.784, 4.682, 17.801], [2.818, 6.472, 22.01], [8.17, 5.86, 16.154], [4.567, 5.358, 22.301], [1.066, 0.11, 22.287], [8.071, 6.798, 23.821], [4.485, 10.278, 20.125], [9.817, 1.229, 22.001], [4.532, 2.07, 16.7], [8.003, 5.166, 20.166], [0.918, 2.751, 19.841], [4.637, 4.763, 20.199], [4.565, 9.237, 23.758], [4.568, 6.797, 23.824], [1.15, 5.304, 20.141], [6.315, 9.201, 21.805], [4.566, 3.984, 23.77], [9.818, 6.475, 21.999], [4.566, 1.542, 23.815], [9.818, 9.204, 21.803], [6.318, 7.947, 23.391], [4.503, 6.904, 17.342], [3.186, 2.19, 19.1], [2.818, 9.198, 21.804], [8.027, 6.342, 18.26], [9.802, 3.885, 19.771], [6.094, 2.051, 19.033], [6.091, 3.722, 15.216], [1.066, 5.358, 22.3], [9.818, 7.945, 23.386], [1.068, 3.984, 23.772], [1.067, 1.541, 23.818], [8.105, 2.357, 16.731], [2.818, 7.947, 23.392], [2.817, 1.224, 21.999], [7.994, 10.333, 20.103], [4.625, 0.958, 18.332], [9.818, 2.691, 23.399], [6.317, 2.69, 23.397], [0.993, 2.286, 17.007], [1.256, 1.237, 18.637], [8.066, 3.983, 23.773], [9.721, 5.16, 18.238], [2.816, 3.948, 21.816], [4.513, 7.79, 19.544], [6.238, 10.183, 18.101], [4.566, 0.108, 22.285], [1.063, 6.796, 23.821], [6.317, 1.225, 22.003], [7.957, 0.942, 18.151], [2.817, 4.087, 19.51], [8.067, 1.542, 23.819], [2.788, 8.843, 19.688], [1.196, 10.332, 20.2], [6.355, 7.439, 17.918], [0.908, 7.882, 19.806], [1.066, 9.236, 23.757], [0.86, 6.423, 18.342], [8.067, 0.111, 22.286], [9.94, 0.226, 18.436], [2.588, 7.41, 17.997], [6.276, 8.859, 19.628], [2.817, 2.69, 23.395], [9.624, 8.901, 16.213], [9.38, 5.971, 14.792], [9.711, 7.763, 17.778], [4.522, 3.806, 16.203], [8.1, 7.824, 19.752], [2.659, 9.636, 16.151], [0.933, 9.2, 16.08], [9.294, 7.797, 14.815], [6.917, 4.606, 17.874], [2.777, 10.27, 17.994], [5.296, 6.275, 13.724], [8.396, 10.086, 16.541], [7.61, 3.926, 16.071], [8.698, 4.078, 14.412], [6.778, 7.033, 12.795], [9.806, 2.826, 13.48], [2.952, 3.911, 15.341], [0.616, 2.965, 14.543], [1.328, 3.824, 16.071], [2.795, 0.39, 14.844], [4.067, 7.499, 13.256], [4.229, 4.846, 17.738], [9.181, 6.362, 12.529], [4.991, 6.068, 15.506]]}, "structure_after_r2SCAN": {"cell_angstrom": [10.5, 10.5, 29.0], "elements": "O O Si O Si O O O O O Si Si O O O O O O O Si O O Si O O O O O Si O O O O Si O Si O Si O O Si O O O Si O O O Si O Si Si Si Si Si O O O O O O O O O Si Si Si Si O Si O Si Hf O O O Hf Hf O O O O O O Hf Hf O O O O O O O O O O O O O O O Hf Hf O O Hf Hf O O Hf Hf O O O Hf O O Hf Hf Hf O Hf O O O O O Hf O O Hf Hf O Hf O O O O Hf Hf O O Hf Hf Ti Ti O Ti O Ti O O O O Ti O Ti O O Ti O O Ti O O O O O", "tags": "000100110111100000111011001101010000010101100100101111111100111110000000112212212121222121111221222222112111122221221122112121122211211112121112111111111111111111111111", "positions_angstrom": [[3.497, 2.172, 6.274], [4.709, 10.22, 8.601], [0.591, 2.062, 8.636], [7.494, 2.589, 9.314], [2.102, 1.363, 6.284], [1.678, 7.81, 5.176], [0.856, 2.15, 10.219], [2.983, 3.613, 11.093], [9.574, 1.588, 8.292], [8.668, 0.508, 10.518], [6.923, 4.016, 9.74], [9.467, 5.174, 11.304], [5.61, 3.796, 10.64], [1.025, 2.388, 5.619], [9.637, 4.157, 6.367], [4.038, 8.484, 5.828], [7.383, 0.137, 8.243], [5.687, 0.768, 6.434], [4.63, 8.326, 10.721], [4.305, 4.521, 11.241], [10.299, 5.933, 10.146], [10.448, 8.305, 8.909], [4.607, 1.016, 9.556], [8.027, 4.737, 10.692], [1.365, 6.654, 7.557], [8.922, 6.267, 7.988], [8.284, 7.549, 10.35], [2.292, 7.767, 9.833], [2.509, 8.99, 5.934], [8.579, 9.147, 12.385], [2.26, 10.498, 5.409], [3.181, 1.13, 10.242], [4.19, 7.248, 8.205], [8.236, 1.189, 9.111], [9.948, 6.637, 5.641], [6.011, 10.142, 7.575], [7.526, 5.428, 5.947], [3.834, 7.292, 9.775], [5.747, 3.474, 6.349], [4.609, 1.465, 13.037], [4.978, 2.168, 6.888], [0.582, 5.556, 15.599], [10.231, 3.953, 11.982], [4.911, 2.234, 8.532], [9.001, 5.64, 6.496], [5.682, 9.615, 12.677], [5.216, 6.1, 6.309], [1.629, 1.094, 7.832], [2.25, 2.186, 11.03], [0.963, 3.523, 7.996], [4.363, 8.783, 12.253], [9.457, 7.058, 9.298], [5.827, 0.688, 12.312], [3.152, 0.73, 13.26], [8.173, 7.622, 12.003], [4.017, 5.83, 10.367], [4.677, 4.886, 12.77], [2.037, 1.651, 12.537], [6.573, 4.87, 8.402], [2.074, 9.091, 7.487], [7.324, 1.068, 12.723], [3.126, 9.807, 12.453], [9.797, 1.032, 12.921], [5.721, 0.891, 10.708], [8.634, 0.265, 12.122], [6.244, 4.941, 6.795], [4.938, 7.596, 6.837], [1.471, 7.997, 8.482], [6.199, 8.6, 7.109], [1.042, 6.544, 5.958], [1.518, 5.007, 5.674], [0.704, 3.779, 6.394], [9.977, 9.097, 19.571], [4.279, 8.53, 16.061], [6.55, 6.416, 21.875], [10.05, 3.892, 21.686], [6.663, 3.827, 19.554], [8.3, 5.3, 22.168], [8.296, 9.179, 23.621], [8.669, 2.57, 19.302], [6.55, 3.891, 21.684], [1.997, 4.651, 17.676], [3.05, 6.415, 21.877], [8.383, 5.882, 16.052], [4.8, 5.301, 22.167], [1.298, 0.053, 22.153], [8.303, 6.74, 23.688], [4.724, 10.241, 19.991], [10.049, 1.172, 21.867], [4.708, 2.045, 16.581], [8.234, 5.14, 20.041], [1.142, 2.73, 19.68], [4.868, 4.728, 20.07], [4.797, 9.18, 23.625], [4.8, 6.74, 23.69], [1.374, 5.277, 20.003], [6.547, 9.143, 21.672], [4.798, 3.926, 23.636], [10.05, 6.418, 21.866], [4.798, 1.484, 23.682], [10.05, 9.146, 21.67], [6.551, 7.89, 23.258], [4.728, 6.888, 17.245], [3.426, 2.156, 19.003], [3.05, 9.141, 21.671], [8.247, 6.34, 18.159], [10.032, 3.874, 19.642], [6.326, 2.035, 18.893], [6.284, 3.718, 15.118], [1.299, 5.3, 22.166], [10.05, 7.888, 23.252], [1.3, 3.927, 23.638], [1.299, 1.484, 23.684], [8.333, 2.374, 16.608], [3.05, 7.889, 23.258], [3.049, 1.167, 21.866], [8.223, 10.31, 19.961], [4.858, 0.937, 18.215], [10.05, 2.634, 23.265], [6.549, 2.633, 23.264], [1.263, 2.247, 16.86], [1.496, 1.21, 18.503], [8.298, 3.926, 23.64], [9.935, 5.15, 18.109], [3.048, 3.891, 21.682], [4.739, 7.764, 19.411], [6.474, 10.169, 17.96], [4.798, 0.051, 22.152], [1.295, 6.739, 23.688], [6.549, 1.168, 21.869], [8.189, 0.932, 18.011], [3.04, 4.052, 19.381], [8.299, 1.484, 23.686], [3.004, 8.807, 19.555], [1.429, 10.295, 20.064], [6.584, 7.432, 17.81], [1.128, 7.849, 19.662], [1.298, 9.179, 23.624], [1.078, 6.4, 18.187], [8.299, 0.054, 22.152], [10.176, 0.213, 18.308], [2.817, 7.376, 17.874], [6.508, 8.848, 19.493], [3.049, 2.633, 23.262], [9.85, 8.9, 16.1], [9.595, 5.984, 14.706], [9.915, 7.77, 17.671], [4.708, 3.773, 16.086], [8.328, 7.807, 19.649], [2.89, 9.608, 16.043], [1.179, 9.109, 15.996], [9.517, 7.811, 14.703], [7.124, 4.612, 17.755], [3.008, 10.245, 17.876], [5.363, 6.31, 13.64], [8.64, 10.116, 16.39], [7.805, 3.942, 15.968], [8.856, 4.12, 14.317], [6.827, 7.067, 12.723], [9.924, 2.832, 13.417], [3.145, 3.923, 15.206], [0.768, 3.021, 14.43], [1.534, 3.815, 15.963], [2.942, 0.446, 14.819], [4.104, 7.525, 13.218], [4.437, 4.822, 17.618], [9.235, 6.367, 12.481], [5.188, 6.068, 15.415]]}, "run_times": ["melt and quench of 2 cells with the learned potential PET-MAD, 64 runs (168 atoms): 2,288 to 5,323 s each on 4 vCPUs (AMD EPYC, Intel Xeon).", "r²SCAN relaxation, 128 runs (168 atoms): 71 to 881 s each on 16 vCPUs (AMD EPYC, Intel Xeon).", "HSE06 single point, 4 runs (168 atoms): 429 to 846 s each on 16 vCPUs (AMD EPYC, Intel Xeon)."]}